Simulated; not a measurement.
{"formula": "HoPt2", "space_group": "Fd-3m", "property": "orbital make-up of the electronic states", "method": {"name": "r²SCAN, with Löwdin's projections of the states", "program": "our DFT code", "known_error": "In our tests on 61 crystals, our DFT code and VASP agreed within 0.05 eV on a centre and 1 point on a share nine times in ten, but another choice of orbitals often changes a share by 10 to 60% of itself, and typically moves a centre by 0.1 eV, or by 0.3 for an early metal's d and 0.7 for a metal's p."}, "notes": ["Our DFT code projects the states on free atoms' orbitals, made orthogonal by Löwdin's method, and our own script averages over energy, so counts and shares are approximate.", "A shell's centre is the mean energy of the middle 80% of its filled states, over all its element's atoms, and its marks are the means around their 10% and 90% points. Its count includes its share of the bonds, so a formally empty shell has one too.", "Energies are from the Fermi level, and states are counted down to −12 eV, or −17 for Ho 5d. A shell may have gaps between its marks, so its centre is a mean and needn't be a level. Weight in a distant band can pull a mark far out, and the centre too.", "Densities of states are of both spins, and are converged to about 5%, except beside narrow peaks and in dips. Those at the Fermi level are averaged over about 0.1 eV, so beside a steep edge they take in its tail.", "The rest of the states lies in shells that aren't named, such as most elements' outer s, or in no orbital, as between the atoms. Most metals' empty p shells aren't projected on, so their neighbours' counts and shares take in part of that weight.", "The d shell of Ho is wide enough to take in part of the neighbours' states, so its weight in the filled states and at the Fermi level can be too high.", "These states are calculated without spin–orbit coupling, which would split Pt 5d.", "The remaining notes are on the crystal's structure and ground state.", "A real form can lie above another if it is made at high pressure or temperature. DFT can also misrank two forms, as r²SCAN puts rutile above anatase, and hcp Co above bcc.", "Ho is calculated as trivalent, with its 4f electrons held in the core, so their moment and levels are left out. Its PAW file is pslibrary's, regenerated with an added f projector that was set by agreement with VASP.", "The ground state's values with spin–orbit coupling are our DFT code's without it, plus the changes that VASP finds in r²SCAN, since our DFT code can't add it with our PAW files that hold 4f electrons in the core."], "structure": {"origin_choice": 2, "cell": {"a": 7.614}, "sites": [["Ho", "8a", 0.125, 0.125, 0.125], ["Pt", "16d", 0.5, 0.5, 0.5]], "relaxed_in": "r²SCAN", "starting_structure": "a measured one from the Crystallography Open Database"}, "values": {"filled_shells": {"Ho 5d": {"electrons_per_atom": 2.1, "centre_eV": -3.22, "lower_mark_eV": -6.0, "upper_mark_eV": -0.4}, "Pt 5d": {"electrons_per_atom": 8.9, "centre_eV": -3.71, "lower_mark_eV": -5.8, "upper_mark_eV": -1.4}}, "states_at_the_fermi_level_per_eV_per_atom": 0.49, "mean_states_per_eV_per_atom_in_ranges_from_the_fermi_level": {"−1.5 to 0 eV": 0.58, "−0.3 to 0 eV": 0.47, "0 to 0.3 eV": 0.55, "0 to 1.5 eV": 0.53}, "shares_at_the_fermi_level_percent": {"Ho 5d": 34, "Pt 5d": 34, "the rest": 31}, "states_at_the_fermi_level_per_eV_per_atom_of_its_element": {"Ho 5d": 0.5, "Pt 5d": 0.25}}, "ground_state": {"method": "r²SCAN", "program": "our DFT code", "energy_above_hull_meV_per_atom": 61, "magnetic_order_without_4f_moments": "none"}, "notes_on_the_results": {"notes": ["Within 1.5 eV of the Fermi level the density of states, per eV and atom and averaged over about 0.1 eV, is highest (1.17) at the upper end of that range. Within 1.5 eV of the Fermi level it is lowest (0.22) at +0.90 eV.", "The remaining notes are on the crystal's structure and ground state.", "The crystal lies 61 meV per atom above another structure of this formula, one built by analogy in space group Cmcm."]}, "run_times": {"this_property": ["Our DFT code, r²SCAN single point with density of states (6 atoms, 8×8×8 k-mesh, 15×15×15 k-mesh for the density of states): 21 s on 4 vCPUs (AMD EPYC)."]}}